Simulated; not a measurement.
{"formula": "MoNi5", "space_group": "P-62m", "property": "magnetic ground state among collinear orders", "method": {"name": "r²SCAN", "program": "dft", "known_error": "On metals of V to Ni other than oxides and halides in our tests, it told rightly whether a magnet has a net moment or is an antiferromagnet in 82 of 96, made strong magnets' net moments 14% too large on average, and gave moments to 13 of 22 that have no magnetic order. Its competing phases and elements may have used one too. Put on one zero, their energies agreed within 0.13 meV per atom in nine of ten, but about one magnetic run in fifty ended in another state."}, "notes": ["The moments are spins alone, and a site's is that within a sphere whose radius is about 0.4 of its atom's shortest bond.", "A label such as Ni1 counts that element's sites, in the structure's order.", "Moments that are too large can reverse the polarisation's sign, as they do in iron.", "In our tests r²SCAN made most magnetic metals' net moments too large, a few by over half. A weak moment can be several times too large, and even a large one may not be real."], "caution": "Some of these results are doubtful; see the notes after them.", "structure": {"cell": {"a": 4.36, "c": 4.076}, "sites": [["Mo", "1a", 0, 0, 0], ["Ni", "2c", "1/3", "2/3", 0], ["Ni", "3g", 0.3435, 0, 0.5]], "relaxed_in": "r²SCAN", "starting_structure": "a calculated one from the Alexandria database"}, "values": {"magnetic_order": "ferromagnetic", "kind_of_order_is_decided_in_this_method": false, "net_moment_μB_per_formula_unit": 0.71, "magnetisation_T": 0.12, "site_moments_μB": {"Ni1": 0.04, "Ni2": 0.21}, "spin_polarisation_at_fermi_level_percent": -21, "list_of_orders": [{"order": "parallel spins", "energy_meV_per_magnetic_atom": 0}, {"order": "no moments", "energy_meV_per_magnetic_atom": 1.7}]}, "ground_state": {"method": "r²SCAN", "program": "dft", "energy_above_hull_meV_per_atom": 44}, "notes_on_the_results": {"notes": ["By their coarse meshes of k-points, the list's energies can be several meV off.", "The polarisation is averaged over about 0.1 eV, and is negative since it favours the minority spin.", "The magnetic order is undecided, since the lowest states are too close to rank with confidence. One of them has no moments, and the values are for another. DFT often gives a metal weak moments that the real one lacks, so this one's may not be real.", "This is the lowest state found from eight collinear starts. The list's distances and energies, per magnetic atom, are from rougher runs with fewer k-points, on the structure relaxed from parallel spins. With the two compared states relaxed and with the full k-points, the best other state lies 1.3 meV per magnetic atom higher. The atoms that count as magnetic here are 3/5 of the Ni."]}}